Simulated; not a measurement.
{"formula": "NaAtBr2", "space_group": "R-3m", "property": "refractive index and optical absorption", "method": {"name": "r²SCAN+rVV10 by independent particles, moved to HSE06's gap, without excitons, local fields, phonons or spin–orbit coupling", "program": "dft", "known_error": "In our tests on 54 crystals with direct gaps over 1.2 eV, it missed the refractive index measured below the gap by 3% on average, while Abbe numbers were about a quarter too high, and absorption near the edge was often only half the measured."}, "notes": ["If p, d or f levels of At form a band edge, spin–orbit coupling mixes them, which can brighten a weak or forbidden transition, though not one that parity forbids, and can shrink the spread between polarisations.", "The onsets share the error of HSE06's gap. We have no test against measurement on compounds of Po or At, and in our tests on 56 of Tl, Pb or Bi, HSE06 without spin–orbit coupling missed the measured gap by 0.5 eV on average, and was usually too wide.", "Coordinates of k are in the reciprocal axes of the conventional cell.", "The remaining notes are on the crystal's structure and ground state.", "Nearly all the compounds of At from which the hull is built are copies of like elements' compounds, so a missing competing phase is likelier than usual.", "Spin–orbit coupling, left out unless a result names it, is strong in At. In our r²SCAN tests it raised four astatides' formation energies by 0.2 eV per At atom, lowered KAtF₄'s by as much, and narrowed the astatides' gaps by up to 0.9 eV.", "The ground state's two gaps alone don't show whether spin–orbit coupling has inverted the bands.", "With spin–orbit coupling a gap in r²SCAN+rVV10 is usually too narrow, unless the bands are inverted, so it needn't be nearer the real one than the gap without."], "caution": "Some of these results are doubtful; see the notes after them.", "structure": {"cell": {"a": 4.455, "c": 25.365}, "sites": [["Na", "3a", 0, 0, 0], ["At", "3b", 0, 0, 0.5], ["Br", "6c", 0, 0, 0.3901]], "relaxed_in": "r²SCAN+rVV10", "starting_structure": "a guess, made by putting other elements into another crystal's structure, with its cell estimated from like compounds, by learned potentials and a fit to DFT's volumes"}, "values": {"refractive_index_at_long_wavelengths": 1.99, "electronic_permittivity": 3.95, "refractive_index_at_589_nm": 2.11, "refractive_index_at_589_nm_by_polarisation": {"across c": 1.73, "along c": 2.71}, "birefringence_at_long_wavelengths": 0.788, "birefringence_at_589_nm": 0.984, "abbe_number": null, "onset_of_direct_absorption_at_1_per_μm_eV": 2.8, "onset_above_band_gap_eV": 1.1, "onset_of_direct_absorption_at_10_per_μm_eV": 3.81, "direct_absorption_at_589_nm_per_μm": 0.17, "efficiency_of_an_ideal_solar_cell_0.5_μm_thick_by_direct_absorption_percent": 7.9}, "ground_state": {"method": "r²SCAN+rVV10", "program": "dft", "energy_above_hull_meV_per_atom": 48, "magnetic_order": "none"}, "notes_on_the_results": {"notes": ["Every transition is moved up by 0.70 eV, which makes the least direct gap 1.78 eV, as in HSE06. The band gap in HSE06 is 1.69 eV, and without phonons nothing is absorbed between the two.", "The transition across r²SCAN+rVV10's least direct gap, at the zone-boundary point k = (0, 0, 1.5), is forbidden or nearly so: its Kane energy 2|p|²/m is under 0.01 eV. The first transition at that point whose mean Kane energy is 1 eV or more lies 2.05 eV higher.", "Direct absorption that is under 1 per μm, but can still matter in a thick piece, begins at the least direct gap of 1.78 eV.", "Some polarisation reaches 1 per μm at 2.64 eV, and at 3.82 eV all of them do, a spread of 1.18 eV. By axis, it is first reached at 3.82 eV across c and 2.64 eV along c.", "Up to 9 eV, the mean ε₂, smoothed, has peaks of 8.1 at 4.8 eV and 0.74 at 6.6 eV.", "Light of 589 nm lies above the direct gap, so the index there is the real part of a complex one, which we haven't tested and which can change fast with the wavelength. The mean index rises by 0.0993 from 656 to 486 nm, for an Abbe number of 11.2, which doesn't count, since the crystal absorbs at or near those wavelengths.", "Sunlight (AM1.5G) offers 22.7 mA/cm² above the band gap of 1.69 eV, of which a film 500 nm thick on a mirror, with no reflection at its front, absorbs 6.3. With only the radiative loss of a perfect absorber with that gap, a film's efficiency would be 7.9%.", "Spin–orbit coupling, which is left out, narrows the least direct gap by 0.38 eV, and may move the onsets by as much. The absorption at 589 nm could then be much stronger. A solar cell's efficiency could be far from this one.", "The remaining notes are on the crystal's structure and ground state.", "At its size, the gap in r²SCAN+rVV10 is typically 20 to 40% too narrow, by our tests, and can be under half the real one."]}, "run_times": {"this_property": ["HSE06 single point with band energies (4 atoms, 108 k-points, bands at 1 k-point): 30 s on 16 vCPUs (AMD EPYC).", "r²SCAN+rVV10 single point with independent-particle optics, 2 runs (4 atoms, 256 k-points): 17 s (1 k-point for the optics, 8 empty bands) and 3.6 min (26 empty bands) on 4 vCPUs (AMD EPYC).", "Together these used 24 vCPU-minutes."]}}